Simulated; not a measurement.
{"series": "Loss of a proton from Ga(III) with n × 5-aminotetrazolate, at a net charge of +3 − n", "what_changes": "the number of ligands, n", "about": "These values are gathered from the members' own records, and the series may have further members that aren't given here. A pair of members is compared in the methods that have both. The methods disagree on it if two put it in opposite orders, each by more than any stated margin, and it's otherwise too close to tell if one is within that margin. Signs are counted likewise. A percentage is null where the mean size is within the margin. Agreement between methods doesn't show that they're right.", "quantities": [{"quantity": "pKa, with 12 outer waters", "methods_and_checks": ["Single points in def2-TZVPD and SMD water, with any CCSD(T) in a local approximation (DLPNO) and near its basis limit, on B3LYP-D4's structures and vibrations of the lowest forms that a learned potential proposed, at 25 °C. Any CCSD(T) has ωB97M-V's outer waters. All methods share their arrangements, which scatter by about 6 kJ/mol a solute, so small differences between members may be chance. Against 183 pKa values of complexes and oxoacids that were measured, or follow from measured constants, ωB97M-V's values with 12 outer waters were 1.6 powers of ten off on average (26% of their mean size), with a mean error of −0.3. The other methods' average misses were: PBE0-D3(BJ) 2.2, r²SCAN-D4 2.6, CCSD(T) 2.1 (on 81). Between like-charged cases that differ only in the ion or the ligand, the 1548 changes were off by 55% of their measured mean size, and 90% of the 1221 of a power of ten or more had the right sign. Within one oxidation state, the 563 changes were off by 80% of their measured mean size, and 85% of the 362 of a power of ten or more had the right sign. The check of ωB97M-V, whose marks were 2 powers of ten, 50% and 85%, was missed. "], "members": [{"member": "n = 1", "note": "[Ga(CH₃N₅)(OH)(H₂O)₄]²⁺ ⇌ [Ga(CH₃N₅)(OH)₂(H₂O)₃]⁺ + H⁺.", "ωB97M-V": 4.9, "PBE0-D3(BJ)": 4.6, "r²SCAN-D4": 3.8, "CCSD(T)": 4.5}, {"member": "n = 2", "note": "[Ga(CH₃N₅)₂(OH)₂(H₂O)₂]⁺ ⇌ [Ga(CH₂N₅)(CH₃N₅)(OH)₂(H₂O)] + H₂O + H⁺. Its record lists a doubt.", "ωB97M-V": 4.9, "PBE0-D3(BJ)": 2.5, "r²SCAN-D4": 4.1}], "agreement": {"margin": 0.5, "all methods": {"on_each_member's_sign": {"agree": 2, "disagree": 0}, "on_each_pair's_order": {"agree": 0, "disagree": 0, "too_close_to_tell": 1}}, "PBE0-D3(BJ) against ωB97M-V": {"on_each_member's_sign": {"agree": 2, "disagree": 0}, "on_each_pair's_order": {"agree": 0, "disagree": 0, "too_close_to_tell": 1}, "mean_difference": -1.35, "mean_absolute_difference_as_percent_of_the_mean_size": 27.6, "mean_absolute_difference_in_changes_between_members_as_percent_of_their_mean_size": null}, "r²SCAN-D4 against ωB97M-V": {"on_each_member's_sign": {"agree": 2, "disagree": 0}, "on_each_pair's_order": {"agree": 0, "disagree": 0, "too_close_to_tell": 1}, "mean_difference": -0.95, "mean_absolute_difference_as_percent_of_the_mean_size": 19.4, "mean_absolute_difference_in_changes_between_members_as_percent_of_their_mean_size": null}}}, {"quantity": "pKa, with no outer waters", "methods_and_checks": ["Single points in def2-TZVPD and SMD water, with any CCSD(T) in a local approximation (DLPNO) and near its basis limit, on B3LYP-D4's structures and vibrations of the lowest forms that a learned potential proposed, at 25 °C. Each species' form was chosen by ωB97M-V, allowing for outer waters, and so needn't be its lowest without them, or in another method. Against 184 pKa values of complexes and oxoacids that were measured, or follow from measured constants, ωB97M-V's values with no outer waters were 3.7 powers of ten off on average (61% of their mean size), with a mean error of −1.6. The other methods' average misses were: PBE0-D3(BJ) 3.7, r²SCAN-D4 3.6, LC-ωPBE-D3(BJ) 3.8, CCSD(T) 4.3 (on 98). Between like-charged cases that differ only in the ion or the ligand, the 1583 changes were off by 91% of their measured mean size, and 87% of the 1256 of a power of ten or more had the right sign. Within one oxidation state, the 564 changes were off by 118% of their measured mean size, and 85% of the 363 of a power of ten or more had the right sign. The check of ωB97M-V, whose marks were 2 powers of ten, 50% and 85%, was missed. "], "members": [{"member": "n = 1", "note": "[Ga(CH₃N₅)(OH)(H₂O)₄]²⁺ ⇌ [Ga(CH₃N₅)(OH)₂(H₂O)₃]⁺ + H⁺.", "ωB97M-V": 1.0, "PBE0-D3(BJ)": 3.8, "r²SCAN-D4": 2.5, "LC-ωPBE-D3(BJ)": 4.0, "CCSD(T)": 2.2}, {"member": "n = 2", "note": "[Ga(CH₃N₅)₂(OH)₂(H₂O)₂]⁺ ⇌ [Ga(CH₂N₅)(CH₃N₅)(OH)₂(H₂O)] + H₂O + H⁺. Its record lists a doubt.", "ωB97M-V": 0.6, "PBE0-D3(BJ)": 3.4, "r²SCAN-D4": 3.7, "LC-ωPBE-D3(BJ)": 3.2}], "agreement": {"margin": 0.5, "all methods": {"on_each_member's_sign": {"agree": 2, "disagree": 0}, "on_each_pair's_order": {"agree": 0, "disagree": 1}}, "PBE0-D3(BJ) against ωB97M-V": {"on_each_member's_sign": {"agree": 2, "disagree": 0}, "on_each_pair's_order": {"agree": 0, "disagree": 0, "too_close_to_tell": 1}, "mean_difference": 2.8, "mean_absolute_difference_as_percent_of_the_mean_size": 350.0, "mean_absolute_difference_in_changes_between_members_as_percent_of_their_mean_size": null}, "r²SCAN-D4 against ωB97M-V": {"on_each_member's_sign": {"agree": 2, "disagree": 0}, "on_each_pair's_order": {"agree": 0, "disagree": 0, "too_close_to_tell": 1}, "mean_difference": 2.3, "mean_absolute_difference_as_percent_of_the_mean_size": 287.5, "mean_absolute_difference_in_changes_between_members_as_percent_of_their_mean_size": null}, "LC-ωPBE-D3(BJ) against ωB97M-V": {"on_each_member's_sign": {"agree": 2, "disagree": 0}, "on_each_pair's_order": {"agree": 0, "disagree": 0, "too_close_to_tell": 1}, "mean_difference": 2.8, "mean_absolute_difference_as_percent_of_the_mean_size": 350.0, "mean_absolute_difference_in_changes_between_members_as_percent_of_their_mean_size": null}}}]}